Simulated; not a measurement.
{"formula": "Ti8FeSi2", "space_group": "Immm", "property": "electric field gradients and quadrupole couplings", "method": {"name": "r²SCAN", "program": "dft", "known_error": "In our tests on 74 crystals, none a known magnet or with a U, 83 quadrupole couplings lay typically 10% from the measured ones, but small ones can be far off, and in four salts with nearly degenerate d orbitals Fe's Mössbauer splittings were mostly 1.6 to 3 times too large."}, "notes": ["The gradients are for atoms at rest. Vzz is the tensor's principal value of largest size. A coupling is the size of eQVzz/h, for the isotope's tabulated quadrupole moment Q (Stone, IAEA, INDC(NDS)-0833, 2021). A site's number counts its element's sites in the structure's order.", "The gradients are those of the magnetic state, whose order, uneven filling of the orbitals or slight distortion can give a site a gradient or an asymmetry that the structure's symmetry forbids. Where it makes a site's atoms differ, the largest is given. An NQR line leaves out the hyperfine field of that order, which would split it.", "The remaining notes are on the crystal's structure and ground state.", "r²SCAN puts the magnetic metals Cr, Fe and Co too low in energy beside many of their compounds, so one that has been made can seem unstable, most of all where that element is among its competing phases."], "caution": "Some of these results are doubtful; see the notes after them.", "values": {"sites": {"Ti1": {"Vzz_1e21_V_per_m2": 1.43, "asymmetry": 0.83, "Vzz_axis": "along b (towards a neighbouring Ti)", "isotope": "49Ti", "quadrupole_coupling_size_MHz": 8.55, "highest_NQR_line_MHz": 1.7}, "Ti2": {"Vzz_1e21_V_per_m2": 2.62, "asymmetry": 0.95, "Vzz_axis": "along b (towards a neighbouring Si)", "isotope": "49Ti", "quadrupole_coupling_size_MHz": 15.7, "highest_NQR_line_MHz": 3.03}, "Ti3": {"Vzz_1e21_V_per_m2": 4.64, "asymmetry": 0.97, "Vzz_axis": "at 77° to its shortest bond (to Fe)", "isotope": "49Ti", "quadrupole_coupling_size_MHz": 27.7, "highest_NQR_line_MHz": 5.34}, "Fe": {"Vzz_1e21_V_per_m2": 5.21, "asymmetry": 0.32}, "Si": {"Vzz_1e21_V_per_m2": -1.58, "asymmetry": 0.57}}}, "structure": {"cell": {"a": 4.441, "b": 5.923, "c": 12.925}, "sites": [["Ti", "4g", 0, 0.2599, 0], ["Ti", "4i", 0, 0, 0.1797], ["Ti", "8l", 0, 0.2363, 0.3628], ["Fe", "2b", 0, 0.5, 0.5], ["Si", "4j", 0.5, 0, 0.3144]], "relaxed_in": "r²SCAN", "starting_structure": "a calculated one from the Alexandria database"}, "ground_state": {"method": "r²SCAN", "program": "dft", "energy_above_hull_meV_per_atom": 99, "magnetic_order": "antiferromagnetic", "kind_of_order_is_decided_in_this_method": false}, "notes_on_the_results": {"notes": ["At Fe and Si, a coarser mesh of k-points may change the gradient by up to a quarter, or by 0.04 × 10²¹ V/m² where it is small.", "Where the asymmetry is near 1, Vzz's sign and axis say little.", "The remaining notes are on the crystal's structure and ground state.", "The magnetic order is undecided, since the lowest states are too close to rank with confidence. DFT often gives a metal weak moments that the real one lacks, so this one's may not be real."]}, "run_times": {"this_property": ["r²SCAN single point with electric field gradients, with its SCF unconverged (22 atoms, 576 k-points, spin-polarised): 12 min on 16 vCPUs (AMD EPYC).", "r²SCAN single point with electric field gradients (22 atoms, 576 k-points, spin-polarised): 4.2 min on 16 vCPUs (AMD EPYC).", "r²SCAN single point with electric field gradients (22 atoms, 270 k-points, spin-polarised): 8.3 min on 32 vCPUs (AMD EPYC).", "Together these used 8.7 vCPU-hours."]}}